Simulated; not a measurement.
{"formula": "Sr2Ca2Bi2Cu3O10", "space_group": "I4/mmm", "property": "orbital make-up of the electronic states", "method": {"name": "r²SCAN+U (U = 3 eV on Cu), with Löwdin's projections of the states", "program": "our DFT code", "known_error": "In our tests on eleven compounds of Cr to Ni, VASP's U, which acts on other orbitals than our DFT code's, gave the d states 1 to 9 points more of the valence edge, in one made the lowest empty state another band's, and moved the d states' centre up by up to 0.4 eV and the anion's p down by up to 0.6 in the five where those were compared, while another choice of orbitals often changes a share by 10 to 60% of itself."}, "notes": ["Our DFT code projects the states on free atoms' orbitals, made orthogonal by Löwdin's method, and our own script averages over energy, so counts and shares are approximate.", "A shell's centre is the mean energy of the middle 80% of its filled states, over all its element's atoms, and its marks are the means around their 10% and 90% points. Its count includes its share of the bonds, so a formally empty shell has one too.", "What a shell has below the lowest energy that is counted, as in the 2s bands of N, O and F, is left out, so its count can be short.", "Energies are from the Fermi level, and states are counted down to −12 eV, or −17 for Bi 6s. A shell may have gaps between its marks, so its centre is a mean and needn't be a level. Weight in a distant band can pull a mark far out, and the centre too.", "The U lowers the filled states of the shell that it acts on and raises the empty ones, so these figures depend on its size.", "Densities of states are of both spins, and are converged to about 5%, except beside narrow peaks and in dips. Those at the Fermi level are averaged over about 0.1 eV, so beside a steep edge they take in its tail.", "The rest of the states lies in shells that aren't named, such as most elements' outer s, or in no orbital, as between the atoms. Most metals' empty p shells aren't projected on, so their neighbours' counts and shares take in part of that weight.", "The empty d shells of Sr and Ca are projected on for the shares, and not for the counts.", "The d shells of Sr and Ca are wide enough to take in part of the neighbours' states, so their weight at the Fermi level can be too high.", "These states are calculated without spin–orbit coupling, which would split Bi 6p.", "The remaining notes are on the crystal's structure and ground state.", "r²SCAN+U can choose the wrong magnetic order, or give one to a crystal that really has none."], "caution": "The crystal's structure or ground state is in some doubt; see the notes after the results.", "structure": {"cell": {"a": 3.762, "c": 37.521}, "sites": [["Sr", "4e", 0, 0, 0.3684], ["Ca", "4e", 0, 0, 0.4574], ["Bi", "4e", 0, 0, 0.2072], ["Cu", "2a", 0, 0, 0], ["Cu", "4e", 0, 0, 0.0836], ["O", "4c", 0, 0.5, 0], ["O", "4e", 0, 0, 0.1535], ["O", "4e", 0, 0, 0.2944], ["O", "8g", 0, 0.5, 0.0845]], "relaxed_in": "r²SCAN+U (U = 3 eV on Cu)", "starting_structure": "a calculated one from the Materials Project"}, "values": {"filled_shells": {"Bi 6s": {"electrons_per_atom": 1.7, "centre_eV": -10.59, "lower_mark_eV": -11.1, "upper_mark_eV": -5.4}, "Bi 6p": {"electrons_per_atom": 1.6, "centre_eV": -4.41, "lower_mark_eV": -5.8, "upper_mark_eV": -2.5}, "Cu 3d": {"electrons_per_atom": 9.2, "centre_eV": -4.13, "lower_mark_eV": -5.9, "upper_mark_eV": -1.6}, "O 2p": {"electrons_per_atom": 5.2, "centre_eV": -3.13, "lower_mark_eV": -5.6, "upper_mark_eV": -1.2}}, "states_at_the_fermi_level_per_eV_per_atom": 0.11, "mean_states_per_eV_per_atom_in_ranges_from_the_fermi_level": {"−1.5 to 0 eV": 0.38, "−0.3 to 0 eV": 0.11, "0 to 0.3 eV": 0.065, "0 to 1.5 eV": 0.098}, "shares_at_the_fermi_level_percent": {"O 2p": 53, "Bi 6p": 22, "Cu 3d": 17, "Sr 4d": 1, "the rest": 6}, "states_at_the_fermi_level_per_eV_per_atom_of_its_element": {"Sr 4d": 0.009, "Ca 3d": 0.002, "Bi 6s": 0.004, "Bi 6p": 0.23, "Cu 3d": 0.12, "O 2p": 0.11}}, "ground_state": {"method": "r²SCAN+U", "program": "our DFT code", "energy_above_hull_meV_per_atom": 92, "magnetic_order": "antiferromagnetic"}, "notes_on_the_results": {"notes": ["Within 1.5 eV of the Fermi level the density of states, per eV and atom and averaged over about 0.1 eV, is highest (0.91) at −1.35 eV. Within 1.5 eV of the Fermi level it is lowest (0.046) at +0.25 eV.", "The remaining notes are on the crystal's structure and ground state.", "The electrons with a U may settle in several states, and this is the lowest that a search found in this cell.", "The crystal comes out as a metal with its U, which suits insulators: a U favours moments, and an order of charges or orbitals that would open a gap can be missed."]}, "run_times": {"this_property": ["Our DFT code, r²SCAN+U single point with density of states, 2 runs (38 atoms, 7×7×7 k-mesh, 13×13×13 k-mesh for the density of states, spin-polarised): 7.2 to 11 min each on 16 vCPUs.", "Of these, the runs added for the analysis of the shells (methods run: r²SCAN+U) used 1.9 vCPU-hours.", "Of these, the runs added for the analysis of the Fermi level (methods run: r²SCAN+U) used 2.9 vCPU-hours.", "A calculation may also rest on runs that weren't added for it."]}}